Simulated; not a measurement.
{"material": "amorphous SiO₂/largely crystalline HfO₂ with an oxide layer of 75% Ga and 25% Ge", "family": "dipole layers between amorphous silica and largely crystalline hafnia", "design": {"dopant": "Ge", "codopant": "Ga", "share": 75}, "added_cations_1e14_per_cm2": {"Ga": 5.44, "Ge": 1.81}, "method": "Learned potentials made this structure. NEP89 quenched the two films, and PET-MAD relaxed them, and then, with every mass set to 25 u, melted the middle of the stack at 5000 K, held it at 3200 K for 4.5 ps, cooled it to 1400 K in 9 ps and then to 100 K, and relaxed it. r²SCAN at 500 eV (PAW, Γ point, dipole correction) then relaxed it for up to 12 steps, towards 0.12 eV/Å. Atoms tagged 0 stayed where the potentials put them, and those tagged 2 moved as one body. The undoped stacks' and crystalline oxides' values were calculated beforehand in the DFT code, with the same PAW files. A threshold shift is the vacuum step of a blank, which is the same stack with a layer of HfO₂, less this stack's.", "check_against_measurements": "This method missed its check: for six elements, differences between mean shifts were 0.32 V off, where 0.25 was allowed and predicting no change gives 0.44. That supports a large change's direction, and not its size. The other quantities are unchecked. No measured shift was compared for Ga. No measured shift was compared for Ge.", "limits": "There is no silicon channel, gate metal or fixed charge, and the layer was put at the interface by hand. The potentials have no explicit long-range electrostatics. PET-MAD's energies favour large dipoles more than r²SCAN's do, so it probably exaggerates differences between layers. The slab's free faces can set its gap. The melt's height is fixed by an assumed volume for each oxide, which the added thickness mostly repeats.", "note": "This is one small glass. Its step scatters from glass to glass by 0.6 to 1.2 V, depending on the layer, so only the mean of many is a prediction. A state's shares are as the DFT code divides it among the atoms, and another division would give other shares.", "zero_of_the_shifts": "The blank only adds HfO₂ to HfO₂, which should shift nothing, yet its vacuum step lies 0.26 ± 0.05 V from that of the stack with no layer, for an unknown cause. So the zero of these shifts is unsure by about that much, and those from the blank were mostly more negative than the measured ones.", "threshold_shift_of_all_cells_V": {"mean": 0.175, "standard_error": 0.072, "cells": 128, "mean_from_the_stack_with_no_layer": 0.44}, "r2SCAN": {"vacuum_step_hafnia_less_silica_eV": -2.391, "slab_gap_eV": 3.797, "highest_filled_state_shares": {"O": 0.96, "Si": 0.03, "Hf": 0.0, "Ga": 0.01, "Ge": 0.0}, "lowest_empty_state_shares": {"O": 0.43, "Si": 0.01, "Hf": 0.5, "Ga": 0.05, "Ge": 0.01}, "threshold_shift_V": 0.773, "largest_force_left_eV_per_angstrom": 0.089, "dopants": {"Ga": {"effective_coordination_number": 3.86, "oxygen_bond_angstrom": 1.847, "share_of_its_oxygens_on_Si": 0.45, "share_of_its_oxygens_on_Hf": 0.5}, "Ge": {"effective_coordination_number": 3.9, "oxygen_bond_angstrom": 1.74, "share_of_its_oxygens_on_Si": 0.62, "share_of_its_oxygens_on_Hf": 0.12}}, "Si_O_Si_bridges": 38, "oxygens_on_one_Si": 20, "O_O_bonds": 0}, "structure_from_the_learned_potentials": {"cell_angstrom": [10.5, 10.5, 29.0], "elements": "O O O O O O Si Si O Si Si O Si Si O O O Si O O O O O Si O Si O O O O O O Si O O Si Si Si O Si O O O O Si O O O Si O O Si Si Si O Si O O O Si O Si O O O Si O O O Si O O O Hf O Hf O O Hf O O O O O Hf Hf O O O O O O Hf O Hf O O O O Hf O O O O O O Hf Hf Hf Hf O O Hf O O O Hf Hf O O O Hf O O O Hf Hf Hf O Hf O O O Hf Hf O O Hf O O O O O Hf O Ga O O O O O Ga Ga O Ga Ga O O O O O Ge Ge O Ga", "tags": "010010110101110000001111100001100101110110010101000011100010001111111111211221122212122212112112111122211112121122222122212122222121121112112111111111111111111111111", "positions_angstrom": [[6.141, 8.973, 7.547], [0.027, 3.644, 12.482], [9.391, 1.949, 9.307], [10.166, 5.298, 6.501], [0.812, 7.742, 10.122], [6.963, 2.756, 8.659], [8.355, 3.21, 9.466], [4.197, 0.387, 14.831], [1.742, 6.793, 5.729], [4.892, 8.824, 10.625], [8.683, 5.002, 7.107], [7.3, 9.856, 13.447], [8.911, 3.725, 12.547], [5.12, 6.162, 16.269], [5.403, 3.307, 6.701], [3.148, 7.397, 7.905], [1.824, 9.548, 8.23], [3.17, 6.574, 6.501], [3.683, 3.306, 8.679], [4.172, 9.455, 9.296], [6.124, 9.764, 11.104], [8.47, 2.694, 13.687], [8.981, 7.256, 11.477], [3.525, 3.684, 10.302], [5.438, 7.452, 9.999], [0.199, 6.823, 6.251], [8.494, 9.266, 6.823], [4.538, 7.1, 5.772], [6.724, 8.22, 5.251], [4.185, 2.435, 11.067], [5.62, 1.104, 15.341], [7.877, 6.436, 6.885], [0.592, 8.653, 8.817], [2.021, 3.951, 10.849], [10.077, 9.801, 9.3], [9.022, 0.413, 9.774], [0.113, 7.405, 11.538], [8.025, 9.484, 14.826], [7.638, 0.006, 9.061], [7.698, 6.413, 12.085], [5.048, 7.303, 17.463], [3.407, 5.007, 6.752], [8.854, 4.558, 8.68], [0.815, 6.049, 12.022], [5.357, 8.448, 6.19], [8.39, 5.222, 12.984], [4.016, 9.436, 6.532], [4.092, 8.433, 11.979], [8.147, 7.855, 6.041], [7.968, 3.675, 6.421], [6.979, 1.038, 6.714], [7.304, 10.127, 7.534], [6.214, 1.69, 16.675], [5.518, 5.877, 10.093], [8.599, 0.321, 11.348], [4.506, 4.257, 7.668], [0.11, 7.644, 7.653], [5.345, 5.358, 8.581], [6.686, 7.26, 13.008], [3.329, 9.028, 7.98], [9.567, 7.525, 5.273], [6.842, 2.643, 7.049], [8.289, 3.415, 11.067], [9.161, 8.26, 14.546], [4.49, 9.316, 14.717], [7.119, 0.132, 12.019], [4.316, 5.045, 10.807], [10.127, 7.861, 16.854], [6.922, 5.651, 10.86], [1.343, 4.542, 12.219], [0.503, 8.62, 12.553], [3.892, 1.074, 13.397], [10.323, 3.504, 23.747], [8.432, 6.748, 16.07], [10.301, 7.676, 19.745], [10.322, 10.195, 22.221], [5.072, 9.076, 21.934], [6.94, 5.239, 20.084], [5.157, 6.578, 19.665], [5.071, 6.354, 21.735], [5.072, 3.825, 21.925], [6.82, 3.505, 23.744], [5.149, 2.545, 17.636], [8.572, 9.08, 21.929], [5.161, 1.09, 19.46], [6.822, 4.943, 22.215], [10.324, 6.311, 23.687], [10.32, 1.061, 23.698], [6.947, 2.458, 19.589], [1.571, 9.075, 21.93], [10.449, 5.188, 20.05], [3.108, 5.067, 19.94], [1.571, 7.602, 23.318], [1.721, 2.852, 18.006], [3.42, 3.92, 18.254], [8.573, 3.83, 21.932], [8.618, 9.796, 18.404], [1.224, 0.233, 17.884], [10.489, 2.369, 16.129], [6.713, 8.968, 18.032], [5.079, 1.104, 21.737], [8.572, 6.357, 21.732], [3.319, 8.751, 23.749], [6.752, 10.443, 20.163], [5.17, 4.958, 18.452], [4.647, 6.559, 14.696], [6.868, 3.959, 18.308], [1.572, 2.356, 23.323], [8.71, 6.297, 19.645], [5.071, 7.604, 23.321], [6.715, 0.62, 17.771], [3.446, 7.602, 19.984], [10.324, 4.941, 22.215], [3.322, 6.308, 23.69], [1.576, 6.352, 21.732], [10.32, 8.752, 23.746], [3.322, 10.189, 22.22], [10.498, 9.129, 18.368], [6.821, 6.311, 23.689], [6.822, 8.753, 23.747], [8.573, 1.109, 21.738], [1.528, 1.411, 19.545], [1.574, 3.823, 21.928], [8.708, 4.685, 18.272], [3.323, 3.502, 23.746], [3.323, 4.941, 22.216], [8.571, 7.607, 23.317], [5.073, 2.357, 23.319], [3.324, 1.06, 23.69], [8.494, 0.987, 19.602], [1.568, 1.102, 21.74], [6.569, 7.892, 19.746], [3.096, 0.914, 15.907], [6.822, 10.195, 22.222], [10.468, 3.825, 17.627], [10.412, 0.017, 20.104], [6.679, 5.617, 16.223], [8.572, 2.357, 23.324], [3.082, 10.468, 20.032], [9.968, 2.335, 19.037], [6.826, 1.062, 23.698], [4.799, 9.855, 18.283], [3.523, 2.385, 19.616], [1.602, 6.53, 19.64], [6.464, 1.569, 12.299], [3.281, 9.039, 18.822], [5.126, 3.695, 13.618], [0.683, 10.217, 14.899], [9.968, 5.351, 16.113], [1.852, 8.089, 18.153], [7.476, 2.746, 16.536], [1.302, 0.911, 16.106], [0.942, 6.59, 16.409], [3.971, 4.895, 16.274], [5.036, 8.039, 13.5], [8.853, 2.054, 15.273], [7.179, 8.599, 15.942], [1.531, 5.412, 17.777], [8.56, 0.295, 15.556], [1.509, 7.355, 14.887], [7.996, 7.178, 17.945], [0.475, 8.637, 14.28], [4.913, 2.272, 12.637], [2.304, 4.501, 13.522], [3.88, 4.813, 14.288]]}, "structure_after_r2SCAN": {"cell_angstrom": [10.5, 10.5, 29.0], "elements": "O O O O O O Si Si O Si Si O Si Si O O O Si O O O O O Si O Si O O O O O O Si O O Si Si Si O Si O O O O Si O O O Si O O Si Si Si O Si O O O Si O Si O O O Si O O O Si O O O Hf O Hf O O Hf O O O O O Hf Hf O O O O O O Hf O Hf O O O O Hf O O O O O O Hf Hf Hf Hf O O Hf O O O Hf Hf O O O Hf O O O Hf Hf Hf O Hf O O O Hf Hf O O Hf O O O O O Hf O Ga O O O O O Ga Ga O Ga Ga O O O O O Ge Ge O Ga", "tags": "010010110101110000001111100001100101110110010101000011100010001111111111211221122212122212112112111122211112121122222122212122222121121112112111111111111111111111111", "positions_angstrom": [[6.141, 8.973, 7.547], [-0.044, 3.51, 12.412], [9.391, 1.949, 9.307], [10.166, 5.298, 6.501], [0.808, 7.657, 10.051], [6.963, 2.756, 8.659], [8.348, 3.206, 9.449], [4.196, 0.174, 14.708], [1.742, 6.793, 5.729], [4.857, 8.767, 10.609], [8.683, 5.002, 7.107], [7.274, 9.756, 13.345], [8.851, 3.656, 12.519], [5.152, 5.812, 16.001], [5.403, 3.307, 6.701], [3.148, 7.397, 7.905], [1.824, 9.548, 8.23], [3.17, 6.574, 6.501], [3.683, 3.306, 8.679], [4.172, 9.455, 9.296], [6.184, 9.594, 11.015], [8.38, 2.613, 13.631], [8.949, 7.184, 11.41], [3.464, 3.59, 10.278], [5.29, 7.354, 10.017], [0.199, 6.823, 6.251], [8.494, 9.266, 6.823], [4.538, 7.1, 5.772], [6.724, 8.22, 5.251], [4.0, 2.266, 11.007], [5.687, 0.813, 15.111], [7.877, 6.436, 6.885], [0.592, 8.653, 8.817], [1.944, 3.898, 10.746], [10.077, 9.801, 9.3], [9.029, 0.411, 9.761], [0.086, 7.305, 11.44], [8.083, 9.258, 14.629], [7.638, 0.006, 9.061], [7.688, 6.36, 12.068], [5.126, 6.875, 17.264], [3.407, 5.007, 6.752], [8.854, 4.558, 8.68], [0.712, 5.921, 11.94], [5.357, 8.448, 6.19], [8.398, 5.184, 13.012], [4.016, 9.436, 6.532], [4.072, 8.421, 11.983], [8.147, 7.855, 6.041], [7.968, 3.675, 6.421], [6.979, 1.038, 6.714], [7.304, 10.127, 7.534], [6.337, 1.29, 16.454], [5.462, 5.795, 10.116], [8.627, 0.271, 11.333], [4.506, 4.257, 7.668], [0.11, 7.644, 7.653], [5.345, 5.358, 8.581], [6.702, 7.175, 13.052], [3.329, 9.028, 7.98], [9.567, 7.525, 5.273], [6.842, 2.643, 7.049], [8.215, 3.419, 11.043], [9.2, 8.054, 14.265], [4.392, 9.086, 14.735], [7.124, 0.021, 11.918], [4.314, 4.892, 10.837], [10.199, 7.544, 16.483], [6.869, 5.612, 10.884], [1.254, 4.422, 12.124], [0.554, 8.512, 12.411], [3.911, 0.761, 13.23], [10.395, 2.987, 23.437], [8.431, 6.398, 15.613], [10.367, 7.201, 19.385], [10.393, 9.678, 21.911], [5.144, 8.559, 21.624], [6.985, 4.741, 19.837], [5.249, 6.098, 19.364], [5.143, 5.837, 21.425], [5.144, 3.308, 21.615], [6.892, 2.988, 23.434], [5.254, 2.081, 17.445], [8.643, 8.563, 21.619], [5.236, 0.595, 19.207], [6.893, 4.426, 21.905], [10.396, 5.794, 23.377], [10.391, 0.544, 23.388], [6.982, 1.93, 19.454], [1.642, 8.558, 21.62], [10.534, 4.697, 19.687], [3.208, 4.595, 19.618], [1.643, 7.085, 23.008], [1.73, 2.53, 17.904], [3.534, 3.415, 17.958], [8.644, 3.312, 21.622], [8.722, 9.319, 18.126], [1.313, -0.14, 17.617], [10.579, 2.116, 15.926], [6.837, 8.528, 17.795], [5.151, 0.586, 21.427], [8.643, 5.84, 21.422], [3.39, 8.234, 23.439], [6.83, 9.879, 19.845], [5.282, 4.494, 18.147], [4.547, 6.324, 14.514], [6.941, 3.432, 18.196], [1.643, 1.838, 23.013], [8.7, 5.941, 19.302], [5.143, 7.087, 23.011], [6.851, 0.2, 17.523], [3.548, 7.13, 19.703], [10.396, 4.424, 21.905], [3.394, 5.791, 23.38], [1.648, 5.835, 21.422], [10.392, 8.235, 23.436], [3.393, 9.672, 21.91], [10.616, 8.701, 18.036], [6.893, 5.794, 23.38], [6.894, 8.236, 23.437], [8.644, 0.592, 21.428], [1.602, 0.97, 19.291], [1.645, 3.305, 21.618], [8.698, 4.291, 18.033], [3.395, 2.985, 23.436], [3.394, 4.424, 21.906], [8.643, 7.09, 23.007], [5.145, 1.84, 23.01], [3.396, 0.543, 23.38], [8.576, 0.498, 19.306], [1.64, 0.585, 21.43], [6.796, 7.304, 19.496], [3.166, 0.883, 15.763], [6.894, 9.678, 21.912], [10.495, 3.525, 17.488], [10.494, -0.456, 19.81], [6.696, 5.366, 15.759], [8.644, 1.84, 23.014], [3.167, 9.98, 19.744], [9.952, 1.885, 18.758], [6.898, 0.545, 23.388], [4.913, 9.398, 18.01], [3.603, 1.888, 19.334], [1.675, 6.076, 19.324], [6.427, 1.452, 12.099], [3.404, 8.561, 18.531], [5.068, 3.438, 13.484], [0.866, 9.963, 14.724], [9.932, 5.001, 15.86], [1.942, 7.68, 17.895], [7.561, 2.384, 16.374], [1.369, 0.693, 15.919], [0.931, 6.185, 16.062], [4.028, 4.534, 16.038], [4.986, 7.887, 13.467], [8.946, 1.806, 15.083], [7.236, 8.351, 15.715], [1.548, 5.062, 17.451], [8.713, 0.034, 15.355], [1.544, 7.052, 14.615], [8.066, 6.742, 17.544], [0.54, 8.405, 14.131], [4.849, 2.036, 12.494], [2.204, 4.329, 13.424], [3.828, 4.579, 14.08]]}, "run_times": ["melt and quench of 2 cells with the learned potential PET-MAD, 64 runs (165 atoms): 2,608 to 5,691 s each on 4 vCPUs (AMD EPYC, Intel Xeon).", "r²SCAN relaxation, 128 runs (165 atoms): 103 to 816 s each on 16 vCPUs (AMD EPYC, Intel Xeon).", "HSE06 single point, 4 runs (165 atoms): 396 to 759 s each on 16 vCPUs (AMD EPYC)."]}